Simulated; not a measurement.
{"material": "amorphous Hf₇₅Fe₂₅", "nominal_atomic_percent": {"Fe": 25.0, "Hf": 75.0}, "how_its_cells_were_made": "The learned potential PET-OMat-S 1.0 cooled 6 melts of about 100 atoms (starting temperature 2100 to 2700 K) at 17 to 21 K/ps, with its pressure corrected to DFT's, to 45% of their starting temperature, and then to 300 K in a few ps. VASP, in r²SCAN at one k-point, with collinear spin from a ferromagnetic start, then relaxed each glass's atoms and volume at 0 K. So fast a quench leaves more disorder than a real glass has, and the composition may really crystallise or unmix.", "cell": "Number 3 of 6. One cell's values scatter about the glass's.", "atoms_in_the_cell": {"Fe": 25, "Hf": 75}, "structure": {"method": "A learned potential's quench, relaxed in r²SCAN by VASP.", "cubic_cell_side_angstrom": 12.454, "positions_angstrom": {"Fe": [[11.67, 7.31, 2.94], [6.57, 11.46, 1.14], [7.67, 10.49, 5.06], [3.12, 7.77, 9.0], [5.26, 4.33, 9.09], [10.96, 2.97, 0.84], [3.16, 2.96, 0.42], [10.37, 12.43, 10.45], [4.78, 8.3, 10.58], [1.72, 3.98, 3.38], [2.96, 0.57, 9.4], [10.01, 4.21, 8.09], [9.01, 10.95, 9.06], [7.38, 3.52, 11.59], [10.47, 1.02, 5.62], [9.24, 11.74, 1.96], [4.45, 6.88, 0.85], [6.65, 1.94, 7.73], [1.08, 6.35, 7.13], [2.78, 0.44, 2.16], [4.78, 9.41, 8.16], [9.36, 7.34, 2.49], [11.09, 6.64, 5.12], [0.69, 9.09, 10.11], [8.73, 7.55, 9.05]], "Hf": [[5.66, 11.95, 8.35], [4.01, 2.15, 7.81], [4.33, 5.57, 3.74], [6.83, 6.52, 2.04], [9.12, 5.3, 4.01], [11.99, 7.33, 0.21], [2.57, 0.5, 11.84], [0.97, 2.25, 1.48], [8.6, 6.04, 6.92], [0.44, 10.44, 12.14], [9.02, 4.69, 0.82], [10.42, 9.97, 7.23], [5.65, 1.28, 5.51], [9.89, 2.73, 10.97], [7.68, 9.65, 2.66], [0.09, 4.37, 11.89], [2.58, 0.68, 4.79], [10.59, 9.05, 10.31], [6.87, 3.4, 3.31], [0.06, 2.03, 4.36], [8.03, 1.52, 0.65], [3.92, 2.73, 3.15], [4.56, 8.45, 3.06], [6.95, 6.16, 11.21], [2.34, 3.76, 5.7], [10.12, 11.37, 4.29], [0.97, 6.58, 9.89], [9.3, 8.38, 4.87], [2.9, 10.39, 10.05], [1.53, 8.41, 2.22], [12.28, 9.03, 4.91], [4.86, 11.7, 3.15], [0.11, 1.6, 10.55], [8.7, 10.95, 12.18], [3.65, 7.69, 6.07], [11.51, 4.32, 5.92], [2.85, 11.49, 7.27], [0.01, 4.15, 8.77], [7.85, 0.62, 9.99], [3.31, 10.64, 1.04], [6.55, 7.11, 5.07], [11.23, 6.98, 7.73], [7.19, 9.31, 10.14], [1.05, 1.67, 7.45], [2.51, 3.21, 10.3], [10.77, 9.59, 1.9], [5.85, 6.81, 8.4], [8.58, 2.78, 5.92], [3.19, 5.29, 8.0], [1.17, 8.97, 7.62], [10.08, 5.79, 10.42], [5.3, 2.19, 10.58], [0.07, 11.85, 5.95], [8.96, 7.77, 0.07], [8.35, 12.3, 6.74], [7.56, 0.31, 3.5], [5.21, 10.37, 5.67], [5.9, 8.9, 0.31], [10.54, 1.54, 8.12], [3.98, 5.76, 10.87], [5.07, 1.2, 0.99], [9.85, 2.2, 3.06], [0.01, 11.43, 9.13], [7.72, 3.82, 9.04], [5.8, 4.32, 6.33], [11.84, 4.8, 2.55], [5.31, 4.22, 0.72], [7.48, 9.2, 7.25], [10.98, 0.42, 0.54], [2.31, 5.47, 1.26], [2.52, 10.18, 4.37], [1.31, 6.36, 4.47], [5.44, 11.57, 11.3], [0.46, 11.74, 2.76], [2.54, 8.13, 11.95]]}}, "density": {"method": "The volume that VASP's r²SCAN gave after the learned potential's quench.", "known_error": "Against 31 measured amorphous metals it was 3% high on average, and its root-mean-square error in a change was 9%.", "g_per_cm3": 12.7}}